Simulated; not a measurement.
{"formula": "NiAuAl", "space_group": "I4mm", "property": "orbital make-up of the electronic states", "method": {"name": "r²SCAN, with Löwdin's projections of the states", "program": "our DFT code", "known_error": "In our tests on 61 crystals, our DFT code and VASP agreed within 0.05 eV on a centre and 1 point on a share nine times in ten, but another choice of orbitals often changes a share by 10 to 60% of itself, and typically moves a centre by 0.1 eV, or by 0.3 for an early metal's d and 0.7 for a metal's p."}, "notes": ["Our DFT code projects the states on free atoms' orbitals, made orthogonal by Löwdin's method, and our own script averages over energy, so counts and shares are approximate.", "A shell's centre is the mean energy of the middle 80% of its filled states, over all its element's atoms, and its marks are the means around their 10% and 90% points. Its count includes its share of the bonds, so a formally empty shell has one too.", "Energies are from the Fermi level, and states are counted down to −12 eV, or −17 for Al 3p. A shell may have gaps between its marks, so its centre is a mean and needn't be a level. Weight in a distant band can pull a mark far out, and the centre too.", "Densities of states are of both spins, and are converged to about 5%, except beside narrow peaks and in dips. Those at the Fermi level are averaged over about 0.1 eV, so beside a steep edge they take in its tail.", "The rest of the states lies in shells that aren't named, such as most elements' outer s, or in no orbital, as between the atoms. Most metals' empty p shells aren't projected on, so their neighbours' counts and shares take in part of that weight.", "These states are calculated without spin–orbit coupling, which would split Au 5d."], "values": {"filled_shells": {"Ni 3d": {"electrons_per_atom": 9.0, "centre_eV": -1.72, "lower_mark_eV": -3.4, "upper_mark_eV": -0.8}, "Au 5d": {"electrons_per_atom": 9.6, "centre_eV": -5.41, "lower_mark_eV": -7.0, "upper_mark_eV": -3.0}, "Al 3p": {"electrons_per_atom": 2.5, "centre_eV": -4.64, "lower_mark_eV": -8.4, "upper_mark_eV": -1.1}}, "states_at_the_fermi_level_per_eV_per_atom": 0.36, "mean_states_per_eV_per_atom_in_ranges_from_the_fermi_level": {"−1.5 to 0 eV": 1.14, "−0.3 to 0 eV": 0.44, "0 to 0.3 eV": 0.33, "0 to 1.5 eV": 0.28}, "shares_at_the_fermi_level_percent": {"Ni 3d": 46, "Al 3p": 23, "Au 5d": 7, "the rest": 24}, "states_at_the_fermi_level_per_eV_per_atom_of_its_element": {"Ni 3d": 0.5, "Au 5d": 0.079, "Al 3p": 0.25}}, "structure": {"cell": {"a": 3.018, "c": 9.042}, "sites": [["Ni", "2a", 0, 0, 0], ["Au", "2a", 0, 0, 0.3105], ["Al", "2a", 0, 0, 0.6283]], "relaxed_in": "r²SCAN", "starting_structure": "a calculated one from the Alexandria database"}, "ground_state": {"method": "r²SCAN", "program": "our DFT code", "energy_above_hull_meV_per_atom": 85, "magnetic_order": "none"}, "notes_on_the_results": {"notes": ["Within 1.5 eV of the Fermi level the density of states, per eV and atom and averaged over about 0.1 eV, is highest (2.64) at the lower end of that range. Within 1.5 eV of the Fermi level it is lowest (0.25) at +0.75 eV."]}, "run_times": {"this_property": ["Our DFT code, r²SCAN single point with density of states (3 atoms, 12×12×12 k-mesh, 23×23×23 k-mesh for the density of states): 29 s on 4 vCPUs (AMD EPYC)."]}}